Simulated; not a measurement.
{"material": "amorphous Zr₆₃Zn₃₇ oxide", "family": "optical oxide films and glasses", "design": {"base": "Zr", "second": "Zn", "second_percent": 37, "third": null, "third_percent": 0, "fourth": null, "fourth_percent": 0}, "nominal_atomic_percent": {"O": 61.98, "Zn": 14.07, "Zr": 23.95}, "method": "One cell of this glass, which learned potentials quenched from the melt and DFT then relaxed. One cell's values scatter about the glass's. Springs kept the hot anions from pairing. So fast a quench leaves more disorder than a real glass has, and the composition may really crystallise or unmix. VASP then calculated the cells in r²SCAN+rVV10 at one k-point, without spin. A cell counts as relaxed if no force is over 0.15 eV/Å. A learned potential proposes how the ions follow a strain or a field, and directions in which it slides are pinned. That can leave one cell's modulus a fifth too high. The moduli are Voigt's averages, an upper bound. Neighbours are counted within 1.32 times the cation's usual distance to its three nearest anions, and their means are over the cations. The mean bond length averages each kind of bond's median. The formation energy is from the elements' crystals and molecules, whose runs had their own cutoff and k-meshes, with no correction. The electrons' responses are plain r²SCAN's. The spectrum is of independent electrons on a finer mesh, with the empty bands raised by HSE06's shift. Tauc's line is fitted where α is 30,000 to 200,000 per cm, and no gap is given where it ends well below the cells' lowest transitions. The index is at 633 nm, from ε∞ in a finite field, with that spectrum's dispersion.", "check_against_measurements": {"summary": "Against measurements on dense films and bulk glasses of oxides and oxynitrides, this method's mean error, and its root-mean-square error in a change, were: density 1% low and 5% (45 cases); Young's modulus 18% low and 21% (29 cases); index 1% high and 3% (34 cases); dielectric constant κ 3% low and 37% (76 cases); Tauc gap 13% low and 23% (31 cases, and 1 with no value). Over amorphous materials of all sorts, they were 1% high and 2% for 50 bond lengths, and 1% high and 13% for 53 coordination numbers. No formation energy or thermal conductivity was compared.", "properties": {"density": {"bar": "met", "least_change_taken_as_resolved": "12%"}, "Young's modulus": {"bar": "missed, with an error in a change of 21% (23% among films), against a bar of 11% and 64% for predicting no change", "least_change_taken_as_resolved": "26%"}, "refractive index": {"bar": "missed, with an error in a change of 4.1% among films, against a bar of 3.5% and 19% for predicting no change", "least_change_taken_as_resolved": "7%"}, "dielectric constant κ": {"bar": "missed, with an error in a change of 37% (45% among films), against a bar of 15% and 90% for predicting no change", "least_change_taken_as_resolved": "57%"}, "Tauc gap": {"bar": "missed, with an error in a change of 23%, against a bar of 9% and 39% for predicting no change", "least_change_taken_as_resolved": "26%"}, "mean bond length": {"bar": "missed, with an error in a change of 2.7% among films, against a bar of 2% and 22% for predicting no change", "least_change_taken_as_resolved": "4%"}, "mean coordination number": {"bar": "missed, with an error in a change of 13% (15% among films), against a bar of 10% and 69% for predicting no change", "least_change_taken_as_resolved": "17%"}}}, "known_limit": "In the comparison with measurements, five of nine films with much La or Zr had a calculated κ of 1.6 to 1.8 times the measured one, though two of LaLuO₃ had a third too little. So a rise in κ that comes from adding either may not be real.", "atoms_in_the_cell": {"O": 62, "Zn": 14, "Zr": 24}, "density_g_per_cm3": 5.588, "youngs_modulus_gpa": 141.643, "mean_coordination": 5.658, "mean_bond_length_angstrom": 2.089, "formation_energy_ev_per_atom": -3.055, "bulk_modulus_gpa": 132.548, "shear_modulus_gpa": 53.576, "failures": [], "structure_from_the_learned_potential": {"cubic_cell_side_angstrom": 10.693, "positions_angstrom": {"O": [[4.532, 5.624, 7.45], [8.097, 5.653, 5.674], [2.65, 4.953, 10.575], [0.933, 1.776, 3.61], [10.428, 2.643, 0.915], [8.632, 1.339, 7.609], [8.557, 0.088, 10.541], [3.132, 10.438, 1.146], [9.254, 7.901, 10.599], [5.539, 6.2, 4.739], [0.341, 10.577, 1.247], [6.692, 0.727, 4.509], [3.466, 0.778, 4.02], [9.678, 6.303, 3.583], [6.807, 6.952, 7.32], [7.633, 7.922, 2.115], [5.417, 3.254, 10.36], [0.499, 0.795, 9.135], [1.349, 9.522, 3.934], [9.124, 10.291, 3.043], [5.975, 10.616, 1.247], [2.438, 3.669, 8.159], [10.084, 3.562, 8.413], [7.417, 3.045, 6.151], [5.314, 3.418, 4.916], [2.523, 2.378, 1.039], [10.517, 5.397, 0.069], [9.364, 6.222, 8.474], [0.15, 4.502, 5.977], [3.848, 8.865, 8.903], [1.772, 7.735, 0.369], [4.738, 8.251, 0.932], [2.668, 4.38, 4.812], [5.028, 3.18, 7.573], [9.183, 2.51, 4.33], [8.079, 9.446, 7.283], [10.527, 7.371, 5.728], [4.798, 6.18, 9.958], [1.226, 5.149, 2.587], [5.516, 2.498, 2.272], [5.618, 0.496, 6.856], [1.513, 6.534, 8.231], [6.078, 0.686, 9.459], [7.957, 2.643, 9.929], [8.066, 8.305, 4.955], [2.379, 6.983, 5.436], [8.034, 2.031, 2.076], [3.327, 0.645, 9.255], [7.184, 4.608, 3.1], [6.392, 8.513, 9.654], [10.641, 8.192, 2.235], [4.77, 8.682, 6.471], [5.465, 9.012, 4.061], [10.218, 10.232, 5.529], [1.965, 9.831, 6.725], [7.187, 4.398, 8.259], [3.089, 7.638, 2.847], [0.388, 1.632, 6.532], [4.484, 5.309, 2.077], [10.424, 8.656, 8.177], [3.023, 1.484, 6.473], [7.516, 5.407, 0.374]], "Zn": [[9.698, 1.725, 9.966], [4.268, 4.523, 3.748], [0.844, 4.78, 7.855], [3.345, 3.502, 6.362], [4.823, 1.48, 5.18], [6.02, 9.01, 2.275], [1.781, 0.818, 0.024], [6.062, 4.499, 1.315], [7.283, 7.285, 0.186], [7.517, 9.975, 9.086], [1.729, 1.898, 8.101], [3.739, 1.538, 2.289], [10.275, 6.273, 1.775], [1.421, 7.966, 6.872]], "Zr": [[10.036, 8.727, 4.201], [6.603, 9.771, 5.599], [7.674, 6.384, 3.802], [6.281, 4.893, 6.454], [1.319, 3.936, 1.015], [4.13, 7.605, 4.672], [9.519, 2.956, 6.354], [5.148, 7.403, 8.309], [7.135, 2.656, 3.882], [6.722, 2.236, 8.143], [8.771, 7.399, 6.942], [1.64, 0.598, 5.04], [3.736, 10.436, 7.5], [8.693, 4.62, 9.616], [1.042, 5.63, 4.635], [1.833, 9.112, 2.024], [4.163, 4.347, 9.193], [10.093, 10.578, 7.47], [6.633, 1.729, 0.661], [9.215, 9.43, 1.178], [0.279, 7.218, 9.634], [3.551, 6.628, 0.918], [4.639, 9.972, 10.477], [9.984, 1.481, 2.613]]}}, "structure_relaxed_by_dft": {"cubic_cell_side_angstrom": 10.678, "positions_angstrom": {"O": [[4.515, 5.615, 7.435], [8.086, 5.655, 5.661], [2.65, 4.949, 10.567], [0.939, 1.788, 3.596], [10.407, 2.645, 0.899], [8.619, 1.333, 7.601], [8.531, 0.101, 10.531], [3.131, 10.42, 1.151], [9.228, 7.891, 10.566], [5.528, 6.194, 4.719], [0.331, 10.562, 1.241], [6.682, 0.734, 4.494], [3.466, 0.753, 4.009], [9.664, 6.293, 3.589], [6.794, 6.944, 7.312], [7.628, 7.922, 2.112], [5.412, 3.254, 10.36], [0.495, 0.765, 9.112], [1.348, 9.497, 3.932], [9.103, 10.277, 3.039], [5.962, 10.61, 1.245], [2.431, 3.656, 8.167], [10.071, 3.528, 8.428], [7.411, 3.047, 6.134], [5.305, 3.415, 4.914], [2.519, 2.363, 1.03], [10.503, 5.388, 0.065], [9.364, 6.193, 8.445], [0.135, 4.507, 5.986], [3.83, 8.853, 8.888], [1.765, 7.727, 0.375], [4.734, 8.235, 0.932], [2.648, 4.363, 4.812], [5.013, 3.172, 7.557], [9.181, 2.506, 4.324], [8.08, 9.429, 7.276], [10.519, 7.363, 5.713], [4.798, 6.165, 9.946], [1.236, 5.164, 2.577], [5.516, 2.501, 2.273], [5.632, 0.51, 6.853], [1.518, 6.518, 8.23], [6.056, 0.687, 9.444], [7.942, 2.642, 9.912], [8.054, 8.292, 4.949], [2.385, 6.967, 5.438], [8.035, 2.038, 2.072], [3.309, 0.647, 9.235], [7.185, 4.605, 3.09], [6.361, 8.515, 9.645], [10.609, 8.181, 2.228], [4.773, 8.686, 6.462], [5.461, 9.007, 4.059], [10.201, 10.234, 5.514], [1.96, 9.822, 6.713], [7.172, 4.394, 8.248], [3.078, 7.622, 2.842], [0.406, 1.63, 6.528], [4.483, 5.309, 2.087], [10.419, 8.634, 8.156], [3.032, 1.48, 6.454], [7.5, 5.404, 0.377]], "Zn": [[9.689, 1.733, 9.921], [4.238, 4.484, 3.734], [0.836, 4.764, 7.863], [3.346, 3.502, 6.364], [4.819, 1.483, 5.172], [5.999, 9.008, 2.275], [1.768, 0.802, 0.02], [6.05, 4.48, 1.32], [7.242, 7.275, 0.187], [7.5, 9.965, 9.068], [1.741, 1.881, 8.105], [3.748, 1.521, 2.277], [10.265, 6.26, 1.776], [1.424, 7.949, 6.866]], "Zr": [[10.019, 8.726, 4.193], [6.598, 9.761, 5.594], [7.655, 6.383, 3.787], [6.273, 4.893, 6.447], [1.32, 3.924, 1.017], [4.122, 7.599, 4.661], [9.516, 2.94, 6.334], [5.132, 7.388, 8.301], [7.129, 2.659, 3.882], [6.714, 2.224, 8.113], [8.76, 7.376, 6.928], [1.643, 0.605, 5.023], [3.735, 10.418, 7.479], [8.679, 4.611, 9.612], [1.034, 5.627, 4.637], [1.825, 9.099, 2.019], [4.162, 4.332, 9.182], [10.084, 10.548, 7.459], [6.638, 1.73, 0.654], [9.176, 9.413, 1.175], [0.283, 7.208, 9.622], [3.54, 6.611, 0.927], [4.633, 9.959, 10.457], [9.971, 1.476, 2.593]]}}, "run_times": ["melt and quench on the learned potential PET-MAD-S 1.6 (with VASP's single points, to correct its pressure), 6 runs (100 atoms): 4,101 to 4,735 s each on 4 vCPUs (Intel Xeon).", "r²SCAN+rVV10 relaxation in VASP, 6 runs (100 atoms): 552 to 2,035 s each on 16 vCPUs (AMD EPYC, Intel Xeon).", "r²SCAN response to a field in VASP, 4 runs (100 atoms): 1,118 to 2,393 s each on 16 vCPUs (AMD EPYC, Intel Xeon).", "r²SCAN+rVV10 force constants in VASP, 4 runs (100 atoms): 985 to 1,940 s each on 16 vCPUs (AMD EPYC, Intel Xeon).", "r²SCAN+rVV10 elastic constants in VASP, 6 runs (100 atoms): 1,798 to 3,273 s each on 16 vCPUs (AMD EPYC, Intel Xeon).", "HSE06 levels in VASP, 4 runs (100 atoms): 327 to 381 s each on 16 vCPUs (AMD EPYC).", "r²SCAN optical spectrum in VASP, 4 runs (100 atoms): 673 to 1,291 s each on 16 vCPUs (AMD EPYC, Intel Xeon)."]}